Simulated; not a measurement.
{"step": "MoH2(NH3)Cp2* → MoH2Cp2* + NH3*", "abbreviations": {"Cp": "cyclopentadienyl, C5H5"}, "face": "β-Mo₂N(001)", "about": "Part of a network of reactions for the thermal atomic layer deposition of Mo2N on itself. The slab was cut from the crystal at rev-vdW-DF2's lattice (a = 4.244, c = 7.987 Å), and is 10.3 Å thick, with its lowest 67% of atoms held and Mo and N outermost. In rev-vdW-DF2 it had the lowest surface energy of 12 endings with the film's own formula, of 8 low-index faces that aren't polar, each in its smallest cell. In rev-vdW-DF2's tests of this slab with Cl, CO and an adatom, a finer k-mesh than the energies' moved an energy of adsorption by up to 0.03 eV (1.3%), a wider cell (where the site was the same) by 0.01 eV (0.4%), and more held layers by 0.01 eV (0.6%), where the percentages are of those energies' mean size. In rev-vdW-DF2 3.5% of the bulk crystal's phonon modes are imaginary, down to 125i cm⁻¹, so it may distort, though this slab didn't. By that functional's static energies this ending would take up more N wherever the film is stable, so a lone fragment here binds to a face that would probably be partly covered. Vibrations are taken on a rigid slab, so by the reduced mass the stretch of a bond to one of its N, other than H's, can be a quarter or more too low. The film is taken to be this form of the crystal, though it may grow in another, or be amorphous.", "method": "Plane-wave PAW DFT in our DFT code. rev-vdW-DF2 made the structures and vibrations, from starts that learned potentials proposed, and r²SCAN+rVV10, optB88-vdW and RPBE are single points on those structures. optB88-vdW is close kin to rev-vdW-DF2, so their agreement shows little, and RPBE has no dispersion, so it binds large fragments too weakly. A star marks what is adsorbed. Each fragment is alone in its cell on a clean face, where a film that grows is crowded and rough. Energies are electronic, with no zero-point energy unless they say so. The slab is Mo108N54, with its lowest 108 atoms held, in a cell of 1.62 nm² by 27.5 Å, with a dipole correction. Its k-mesh is 2×2 shifted for structures and 2×2 shifted for energies, which are extrapolated from a Gaussian smearing of 0.2 eV. Each energy had a search for lower electronic states. rev-vdW-DF2's also tested for a magnet, and the other methods have spin only where it found one. Wavenumbers are with the slab held still, so by the reduced mass the stretch of a bond to one of its atoms is too low, by up to about half where that atom is much the lighter. Reactants and products are each at their lowest found, and apart, from runs that aren't among those timed here. For a metal complex that any cycle doses, a whole silane, H2, O2, O3 and N2O, that is only among the forms in which it lands from the gas. Atoms count as bonded within 1.22 times the sum of their covalent radii plus 0.1 Å, and hollows of different stacking aren't told apart.", "search": "The learned potential PET-MAD began 18 scans and 40 guesses with the bonds half made, and refined the lowest, which it also tried at 24 other places. Another learned potential climbed from 32 copies of the lowest tops. A second search began from a low pose of MoH2(NH3)Cp2* that DFT had relaxed, and DFT also tried pulling that apart. DFT tried 2 of the lowest paths, and a lower one may exist. Moves between sites and conformers are taken to be faster than the step. One calculator jumped between all these structures, which is the likely cause of any warning on its trajectory's energy.", "known_errors": ["Against 15 barriers of small molecules on Ru, Rh, Ir and NiAl, derived from measurements (three are those of functionals that match molecular beams, one of them RPBE), the mean absolute error was 0.41 eV (46% of the mean size) in rev-vdW-DF2, 0.50 (55%) in r²SCAN+rVV10, 0.35 (39%) in optB88-vdW and 0.16 (18%) in RPBE. On average rev-vdW-DF2 put the 7 from the gas 0.56 eV (77%) too low, the 5 splittings on the surface 0.29 eV (31%) too low and the 3 recombinations 0.28 eV (22%) too high. In rev-vdW-DF2, 29 differences between them of over 0.2 eV (0.87 on average) were 58% off, and 86% had the right sign. So rev-vdW-DF2 missed our pass mark (0.2 eV and 25%, with differences under 50% off and 85% right in sign). RPBE met it. Trends between faces are barely tested. No measured case had a halogen, a precursor or a large ligand, or was on Mo or a silicide.", "In all 26 whole reactions that were checked against tabulated enthalpies (of metal halides, carbonyls and RuO₄), all four methods put the way from the gaseous precursor to the film too far uphill, by a mean 1.6 to 1.9 eV a molecule (47% to 57% of the mean size). Their spread doesn't show this error, and how it's shared among the steps is unknown.", "A random 162 steps were searched again on PET-MAD alone, about three times as hard and from another seed. In rev-vdW-DF2 its top was over 0.1 eV lower (about 14% of a typical barrier) in 24, and that much higher in 11. Only 10 of the lower ones were converged saddles that lead to the products, and those were at most 0.5 eV lower.", "As a test of the program alone, VASP made r²SCAN+rVV10 single points on the same structures for 1099 steps of smaller fragments without spin. Its barriers differed from our DFT code's by a mean 0.004 eV (0.6% of their mean size), and by at most 0.03."], "outcome": "The top is a saddle that was converged on DFT's forces, with a negative curvature along its mode. DFT relaxations from its two sides gave the structures before and after it. Those could stop at 0.05 eV/Å, so either may be a shelf and no true minimum.", "top_above_the_reactants_eV": {"rev-vdW-DF2": 1.2, "r²SCAN+rVV10": 1.39, "optB88-vdW": 1.19, "RPBE": 0.72, "range": "0.67 eV, 60% of their mean size (0.20 eV without RPBE)"}, "reaction_energy_eV": {"rev-vdW-DF2": -0.74, "r²SCAN+rVV10": -0.66, "optB88-vdW": -0.79, "RPBE": -1.2, "range": "0.54 eV, 64% of their mean size (0.13 eV without RPBE)", "signs": "agree"}, "rates": {"about": "By transition-state theory, at kT/h over the highest in free energy of the top and the two sides, with no tunnelling, diffusion or count of equivalent paths. Where two fragments meet, a constant is per site, and is to be multiplied by both coverages. The adsorbate's atoms vibrate harmonically on a rigid slab, with imaginary modes and those under 50 cm⁻¹ raised to that, which understates the entropy of what is loosely bound.", "°C": [200, 300, 400], "forward": {"rev-vdW-DF2_zero_point_change_to_the_top_eV": 0.01, "rev-vdW-DF2_prefactor_over_the_top_at_300_°C_per_s": "1.5e+13", "log10_rate_constant_per_s": {"rev-vdW-DF2": [0.3, 2.6, 4.2], "r²SCAN+rVV10": [-1.8, 0.9, 2.7], "optB88-vdW": [0.4, 2.7, 4.3], "RPBE": [5.4, 6.8, 7.8], "range": [7.2, 5.9, 5.1], "range_without_RPBE": [2.2, 1.8, 1.6]}}, "backward": {"rev-vdW-DF2_zero_point_change_to_the_top_eV": -0.13, "rev-vdW-DF2_prefactor_over_the_top_at_300_°C_per_s": "3.7e+12", "log10_rate_constant_per_s": {"rev-vdW-DF2": [-6.8, -3.3, -0.9], "r²SCAN+rVV10": [-8.0, -4.4, -1.8], "optB88-vdW": [-7.3, -3.7, -1.2], "RPBE": [-6.6, -3.2, -0.8], "range": [1.4, 1.2, 1.0], "range_without_RPBE": [1.2, 1.1, 0.9]}}}, "in_rev-vdW-DF2": {"apart": {"MoH2(NH3)Cp2*": "Mo to 4 Mo; C to 2 Mo (×4); H to 1 Mo (×6); C to 1 Mo (×4)", "MoH2Cp2*": "Mo to 4 Mo; C to 1 Mo (×2); C to 2 Mo (×2); H to 1 Mo (×2)", "NH3*": "N to 1 Mo"}, "along_the_path": {"before": {"eV_against_the_top_on_the_structures_mesh": -0.23, "parting_Mo1–N24_Å": 2.35, "bonded": "Mo to 4 Mo; C to 1 Mo (×3); C to 2 Mo (×2); H to 1 Mo (×2); H to 5 Mo"}, "top": {"eV_against_the_top_on_the_structures_mesh": 0.0, "parting_Mo1–N24_Å": 3.01, "bonded": "Mo to 4 Mo; C to 1 Mo (×3); C to 2 Mo (×2); H to 1 Mo (×2); H to 5 Mo"}, "after": {"eV_against_the_top_on_the_structures_mesh": -1.27, "parting_Mo1–N24_Å": 4.45, "bonded": "Mo to 4 Mo; C to 1 Mo (×3); C to 2 Mo (×2); H to 1 Mo (×2); H to 5 Mo; N to 1 Mo"}}, "at_the_top": {"bonds_to_the_slab_Å": {"Mo1–Mo(s)": [2.87, 2.97, 3.01, 3.09], "C2–Mo(s)": [2.41], "C4–Mo(s)": [2.3, 2.46], "H5–Mo(s)": [2.16], "C6–Mo(s)": [2.33, 2.43], "C8–Mo(s)": [2.34], "C18–Mo(s)": [2.54], "H22–Mo(s)": [2.05, 2.05, 2.08, 2.1, 2.11], "H23–Mo(s)": [1.88]}, "own_bonds_Å": {"C2–C4": 1.47, "C4–C6": 1.48, "Mo1–C8": 2.46, "C6–C8": 1.51, "Mo1–H9": 2.12, "C2–C10": 1.39, "C8–C10": 1.45, "Mo1–C12": 2.3, "Mo1–C14": 2.33, "C12–C14": 1.43, "Mo1–C16": 2.31, "C14–C16": 1.42, "Mo1–C18": 2.28, "C16–C18": 1.44, "Mo1–C20": 2.28, "C12–C20": 1.43, "C18–C20": 1.44, "Mo1–H22": 1.98, "Mo1–H23": 1.84}, "bader_charge_e": -1.25, "bader_charges_e": {"Mo1": 0.95, "C2": -0.17, "C4": -0.27, "C6": -0.28, "C8": -0.3, "C10": -0.01, "C12": -0.13, "C14": -0.12, "C16": -0.1, "C18": -0.25, "C20": -0.13, "N24": -1.03}, "work_function_eV": {"clean": 4.16, "with_it": 3.38}, "d_band_centre_of_the_bonded_atoms_when_clean_eV": -0.32, "largest_move_of_a_slab_atom_Å": 0.17, "wavenumbers_cm-1": "154i 63 86 91 117 132 139 145 153 167 180 198 233 246 277 308 312 325 342 357 364 523 538 554 566 697 703 708 739 757 764 770 784 788 797 805 822 840 856 874 901 915 921 947 956 984 991 1007 1024 1042 1056 1057 1088 1094 1152 1172 1176 1219 1228 1272 1319 1329 1346 1383 1394 1406 1568 1590 2581 2666 2717 2753 3090 3112 3133 3142 3146 3160 3267 3378 3411", "structure_Å": "Mo1 0.00 0.00 1.91; C2 -1.76 4.23 2.12; H3 -2.59 4.86 2.42; C4 -0.52 4.73 1.51; H5 -0.18 5.75 1.87; C6 0.45 3.60 1.53; H7 1.50 3.82 1.87; C8 -0.25 2.43 2.17; H9 0.31 1.83 2.94; C10 -1.56 2.92 2.54; H11 -2.30 2.31 3.06; C12 0.66 -0.78 3.98; H13 1.29 -0.21 4.65; C14 -0.77 -0.76 3.97; H15 -1.41 -0.16 4.62; C16 -1.21 -1.66 2.97; H17 -2.25 -1.87 2.70; C18 -0.07 -2.24 2.33; H19 -0.08 -3.19 1.74; C20 1.10 -1.69 2.97; H21 2.13 -1.97 2.74; H22 -0.09 -0.03 -0.07; H23 -1.80 0.11 1.55; N24 2.65 1.15 2.78; H25 2.80 2.02 2.25; H26 3.33 0.48 2.41; H27 2.89 1.34 3.76; Mo(s) -2.16 -0.07 -0.30; Mo(s) 2.00 -0.15 -0.28; Mo(s) -0.08 -2.13 -0.21; Mo(s) 0.02 2.02 -0.12; Mo(s) -2.13 4.14 -0.26; Mo(s) -0.11 6.16 -0.25; Mo(s) 1.97 4.12 -0.30; Mo(s) -0.08 -0.10 -2.12"}}, "notes": ["Whatever has over nine atoms other than H is in a wider cell than the rest. Each energy is taken against its own cell's clean slab."], "doubts": ["Some of these results are doubtful; see the notes after them."], "notes_on_the_results": {"doubts": ["MoH2(NH3)Cp2* has a ring that lies on the slab, and holds its Mo by only one carbon, so it's well on the way to splitting.", "MoH2Cp2* has a ring that lies on the slab, and holds its Mo by only one carbon, so it's well on the way to splitting.", "NH3* had the program's warning on its electronic state: density in vacuum."]}, "run_times": ["a search for a fragment's poses with the learned potential PET-MAD (189 atoms): 2,110 s on 16 vCPUs (AMD EPYC).", "a search for a step's saddles with the learned potential PET-MAD, 2 runs (189 atoms): 2,993 to 3,071 s each on 16 vCPUs (AMD EPYC).", "rev-vdW-DF2 search for a saddle and its ends in our DFT code, with the learned potential PET-MAD choosing the steps, 3 runs (189 atoms): 1,011 to 19,513 s each on 16 vCPUs (Intel Xeon).", "rev-vdW-DF2 relaxation of a slab in our DFT code (162 atoms): 446 s on 16 vCPUs (Intel Xeon).", "rev-vdW-DF2 single point on a slab in our DFT code, with a search for lower electronic states, 3 runs (162 to 189 atoms): 73 to 807 s each on 16 vCPUs (AMD EPYC, Intel Xeon).", "r²SCAN+rVV10 single point on a slab in our DFT code, with a search for lower electronic states, 2 runs (162 to 189 atoms): 229 to 342 s each on 16 vCPUs (AMD EPYC).", "optB88-vdW single point on a slab in our DFT code, with a search for lower electronic states, 2 runs (162 to 189 atoms): 88 to 172 s each on 16 vCPUs (Intel Xeon).", "RPBE single point on a slab in our DFT code, with a search for lower electronic states, 2 runs (162 to 189 atoms): 68 to 97 s each on 16 vCPUs (AMD EPYC).", "searches for saddles and their ends with a learned potential, and not DFT (189 atoms): 57 s on one shared H100.", "a run of our DFT code that needed more memory, 6 runs (189 atoms): 2,128 to 4,049 s each on 16 vCPUs (AMD EPYC, Intel Xeon).", "rev-vdW-DF2 search for a saddle and its ends in our DFT code, with the learned potential PET-MAD choosing the steps (189 atoms): 10,953 s on 32 vCPUs (AMD EPYC).", "rev-vdW-DF2 force constants of an adsorbate by finite differences in our DFT code, 5 runs (189 atoms): 1,407 to 2,449 s each on 32 vCPUs (AMD EPYC)."]}